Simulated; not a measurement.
{"material": "amorphous AlTaO₄ on monolayer MoS₂", "family": "amorphous insulators on monolayer channels", "design": {"channel": "MoS2", "host": "Ta", "guest": "Al", "share": 0.5, "nitrogen": 0}, "what": "band alignment of amorphous AlTaO₄ and monolayer MoS₂, as the mean of 16 stacks", "method": "A stack is periodic, with one perfect trigonal prismatic sheet of 12 formula units between the two faces of a film of the insulator. The film was melted and quenched alone by the learned potential PET-MAD, with every mass set to 25 u, and four hydrogens on each face, which extra anions balance (two H₂O in an oxide). Restraints kept it within 21 Å, the anions apart, and each hydrogen on an anion near its face. That potential, with D3's dispersion, laid the sheet on the film and set the stack's height. Then r²SCAN+rVV10 relaxed its atoms for up to about eight steps at Γ, and r²SCAN at one other k-point lined up the sheet and the film's middle by the potentials at their atoms. The insulator's edges are medians over 6 cells of the glass alone, which PET-MAD quenched and r²SCAN relaxed. They are from PBE0 with 1/ε∞ of exact exchange, in one snapshot of PET-MAD's zero-point and 300 K vibrations. The sheet is cut from the 2H crystal, as r²SCAN+rVV10 relaxes that. Its edges are the free sheet's in HSE06, each moved as spin–orbit coupling moves r²SCAN's. The code is our DFT code, but for the crystal, the spin–orbit shifts and the glass's ε∞, which are VASP's. The optical permittivity is from r²SCAN in VASP.", "check_against_measurements": {"summary": "This method failed its check, against 20 barriers for holes by photoemission on MoS₂ and WS₂ of one or more layers. A change of insulator was 1.31 eV off (root mean square), where 0.5 was allowed and predicting no change gives 1.28. The values were 1.0 eV off, and the worst, one each of TiO₂ and ZnO, 2.5 eV. Three changes of channel on silica were 0.95 eV off, against 0.57. Six conduction edges by internal photoemission were from 0.4 eV too low to 1.4 eV too high. These figures are from before hydrogen was tethered to the anions in the melt. The channel's gap, which the barrier for electrons subtracts, is unchecked, as are the density, the permittivity and the bonds.", "properties": {}}, "caveats": ["The barriers rest on the dipoles of the film's faces, which the potential and the assumed amount of hydrogen set, and the standard errors leave that out. The potential feels no long-range field, and nothing keeps a film unpolarised. So a stack's barriers are for the film's middle, between faces whose own can differ by 2 eV. An insulator that is grown on a sheet may meet it quite differently, and its screening of the sheet's gap isn't included.", "A stack has a gap if r²SCAN gives it over 0.3 eV at its one k-point. The others are averaged in, and the mean is unsound if they are the majority.", "By our own rule, a cell is partly crystallised if its cations' strongest Bragg peak is over half a perfect crystal's. Glassy ones have 0.15 to 0.4 of it, and some lie between.", "The hybrid's gaps of these glasses can miss those of real films by about 2 eV either way. Silica's is 9.9 eV against a measured 8.9 (Afanas'ev and Stesmans, 2000).", "The quick quench leaves defects in some films, such as molecules of water, or silicon with under four anions."], "against_photoemission": "This very pair wasn't compared. In the check's Al₂O₃ on monolayer MoS₂, the insulator's conduction edge over the channel's valence edge is 0.31 eV above one group's measured value, and the barrier for holes is 0.61 eV below one group's measured value. In the check's Al₂O₃ on multilayer MoS₂, the barrier for holes is within 0.1 eV of the median of 2 series of measurements (whose values span 0.0 eV). In the check's Al₀.₅₇Hf₀.₄₃O₁.₇₂ on multilayer MoS₂, the barrier for holes is 0.18 eV below one group's measured value. In the check's Al₀.₇₁Hf₀.₂₉O₁.₆₅ on multilayer MoS₂, the barrier for holes is 0.25 eV below one group's measured value. This design may miss by another amount.", "percent_of_stacks_with_a_gap": 100.0, "channel_gap_ev": 2.088, "values": {"electron_barrier_ev": 1.552, "hole_barrier_ev": 2.721, "insulator_gap_ev": 6.361, "density_g_cm3": 5.26, "optical_permittivity": 3.216}, "standard_errors_of_sampling": {"electron_barrier_ev": 0.17, "hole_barrier_ev": 0.133, "insulator_gap_ev": 0.176, "density_g_cm3": 0.087, "optical_permittivity": 0.061}, "standard_deviation_between_stacks_ev": 0.471, "with_the_glass_edges_from": {"r2scan": {"electron_barrier_ev": 0.762, "hole_barrier_ev": 1.329}, "hse06": {"electron_barrier_ev": 1.144, "hole_barrier_ev": 2.1}, "dielectric_dependent_pbe0_at_rest": {"electron_barrier_ev": 1.696, "hole_barrier_ev": 2.893}}, "partly_crystallised_but_counted_with_the_rest": {"stacks": "0 of 16", "cells_of_the_glass": "0 of 6"}, "estimate_for_four_sheets": {"how": "No such stack was calculated. Four free sheets' edges are placed by the potentials at their outermost sheet's atoms, in the monolayer's line-up. They are from a 6×6 k-mesh, which can widen the gap by about 0.1 eV.", "electron_barrier_ev": 1.56, "hole_barrier_ev": 3.261, "channel_gap_ev": 1.541}, "definitions": "The barrier for holes is the channel's valence edge less the insulator's, and that for electrons is the insulator's conduction edge less the channel's. By our own rule, the glass's valence edge passes over one filled level for every 20 anions, which in oxides usually puts it 0.2 to 0.7 eV under the highest, and with nitrogen can put it further. Its conduction edge passes over up to as many empty levels that are spread over fewer than ten atoms.", "run_times": ["r²SCAN and HSE06 on the channel in our DFT code, 2 runs (3 to 12 atoms): 8 to 30 s each on 16 vCPUs (AMD EPYC, Intel Xeon).", "melt, quench and vibrations of the glass with PET-MAD, 6 runs (108 atoms): 1,697 to 1,790 s each on 4 vCPUs (AMD EPYC).", "r²SCAN relaxation of the glass in our DFT code, 6 runs (108 atoms): 125 to 575 s each on 16 vCPUs (AMD EPYC).", "levels of the glass in our DFT code, once with HSE06 and twice with dielectric-dependent PBE0, 6 runs (108 atoms): 189 to 618 s each on 16 vCPUs (AMD EPYC, Intel Xeon).", "melt and quench of the film with PET-MAD, 16 runs (132 atoms): 754 to 1,590 s each on 4 vCPUs (Intel Xeon).", "relaxation of the sheet on the film with PET-MAD and D3, 16 runs (168 atoms): 228 to 507 s each on 4 vCPUs (AMD EPYC, Intel Xeon).", "r²SCAN+rVV10 relaxation of the stack in our DFT code, 16 runs (168 atoms): 55 to 116 s each on 16 vCPUs (AMD EPYC, Intel Xeon)."]}